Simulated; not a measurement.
{"formula": "AmCmV2O8", "space_group": "I-4m2", "property": "altermagnetism and spin splitting", "method": {"name": "r²SCAN", "program": "dft", "known_error": "Its classing of a given order agreed with a second analysis for all 137 antiferromagnets in our tests, and r²SCAN overstated the largest splitting by 40% in the one metal that we set against photoemission (Yang et al., arXiv:2405.12575)."}, "notes": ["These values belong to the calculated collinear order, which may well not be the real one, and another order would have others.", "In the calculated order, spins are opposed in half of the Am–Cm pairs at 3.99 Å. The real crystal's pattern can be another.", "The remaining notes are on the crystal's structure and ground state.", "Nearly all the compounds of Am and Cm from which the hull is built are copies of like elements' compounds, so a missing competing phase is likelier than usual.", "A partly filled 5f shell has several states in r²SCAN, and a calculation can end in one that is up to 0.1 eV per atom above the lowest, with another gap and another ranking of the magnetic orders. In our tests against measurement, r²SCAN bound trivalent americium too weakly, by about 0.8 eV for each Am atom, and tetravalent by 0.4. So it can make americium divalent where it really isn't.", "The moments on americium are the spins alone, without the orbital moment. In trivalent americium, the usual kind, the orbital moment cancels the spin, so americium may really have no moment.", "r²SCAN puts the filled 5f levels of americium too high and the empty ones too low, so the real gap may be much wider than r²SCAN's, as it was by 1.5 to 2 eV in our tests of three dioxides.", "The ground state's band edges weren't searched for again with spin–orbit coupling, so its gap with that may be too wide. The ground state's two gaps alone don't show whether spin–orbit coupling has inverted the bands.", "With spin–orbit coupling a gap in r²SCAN is usually too narrow, unless the bands are inverted, so it needn't be nearer the real one than the gap without.", "r²SCAN can choose the wrong magnetic order, or give one to a crystal that really has none."], "values": {"is_altermagnet": true, "largest_spin_moment_within_a_sphere_μB": 6.44, "wave_type": "d", "mean_splitting_in_the_top_1_eV_of_filled_states_eV": 0.004, "mean_splitting_in_the_bottom_1_eV_of_empty_states_eV": 0.005, "largest_splitting_in_those_filled_states_eV": 0.037, "is_clearly_below_other_sorts_of_order": false, "best_other_order_less_best_altermagnet_meV_per_magnetic_atom": -0.1}, "structure": {"cell": {"a": 7.303, "c": 6.416}, "sites": [["Am", "2a", 0, 0, 0], ["Cm", "2c", 0, 0.5, 0.25], ["V", "2b", 0, 0, 0.5], ["V", "2d", 0, 0.5, 0.75], ["O", "8i", 0.1811, 0, 0.6691], ["O", "8i", 0.319, 0, 0.0801]], "relaxed_in": "r²SCAN", "starting_structure": "a guess, made by putting other elements into another crystal's structure, with its cell estimated from like compounds, by learned potentials and a fit to DFT's volumes"}, "ground_state": {"method": "r²SCAN", "program": "dft", "energy_above_hull_meV_per_atom": 1, "magnetic_order": "antiferromagnetic"}, "notes_on_the_results": {"notes": ["It is an altermagnet, of d-wave type. No translation or inversion takes one spin's atoms to the other's, but a fourfold rotoinversion does. So the two spins' bands are split, with a sign that changes across two surfaces through Γ. Of the orders that were searched, the best that isn't an altermagnet lies 8.6 meV per Am or Cm atom higher. An order that alternates from cell to cell is no altermagnet. For each of the 3 distinct ways to double the cell, the one that is most like this order was also run, with no atom moved from this order's own relaxed structure. The lowest of those, which alternates across the (001) planes, lies within 1 meV per Am or Cm atom of it, which is too close to rank. The energy that is given for the best other order counts the lowest of the doubled cells too.", "The splittings leave out spin–orbit coupling, and are between each band and the same band of the other spin at its k-point. A mean splitting is over a mesh of 251 k-points that is skewed to keep off the planes where symmetry allows no splitting. The largest splitting found in the top 1 eV of the filled states is 0.037 eV, between −0.69 and −0.65 eV from the valence top. Bands are paired in order of energy, which understates a splitting where they cross."]}, "run_times": {"this_property": ["r²SCAN single point with band energies (48 atoms, 4×4×4 k-mesh, bands at 125 k-points, spin-polarised): 24 min on 16 vCPUs (Intel Xeon).", "r²SCAN single point, 4 runs (spin-polarised): from 4.8 min (48 atoms, 32 k-points) to 30 min (96 atoms, 16 k-points) on 16 vCPUs (Intel Xeon), summing to 66 min.", "Together these used 24 vCPU-hours."]}}